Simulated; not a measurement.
{"formula": "Hf3Si2", "space_group": "P4/mbm", "property": "surface energy and work function", "of": {"face": "(1 0 0)", "terminations": ["Hf, with Si at 0.87 Å beneath it as cut", "Si, with Hf at 0.35 Å beneath it as cut"]}, "method": {"name": "r²SCAN on a slab", "program": "dft", "known_error": "In our r²SCAN tests, work functions were 0.2 eV too low on average and up to 0.7 (37 faces of 16 crystals), and five elements' mean surface energies within 21% of measurement; compounds' are untested."}, "notes": ["The surface stress is rough: in our test on one face of a metal, it went from 0.8 to 1.9 N/m with the mesh and the thickness.", "The cut breaks 27.3 Hf–Hf (3.17 to 3.66 Å), 23.4 Hf–Si (2.77 to 2.79 Å) and 3.9 Si–Si (2.45 Å) bonds per nm², for the two new faces together.", "The slab's two sides differ, so its energy and stress are their means, and any pair of numbers is in the order of the terminations.", "The slab is bare and stoichiometric. A learned potential (PET-OMat) chose its cut and starting positions, from which r²SCAN relaxed it, with its middle held. A reconstruction may have been missed, and no other thickness was tried.", "The values leave out spin–orbit coupling."], "structure": {"cell": {"a": 7.001, "c": 3.659}, "sites": [["Hf", "2a", 0, 0, 0], ["Hf", "4h", 0.1731, 0.6731, 0.5], ["Si", "4g", 0.3765, 0.8765, 0]], "relaxed_in": "r²SCAN", "starting_structure": "a calculated one from the Materials Project", "slab": {"atoms": 20, "thickness_A": 14.0, "surface_cell": {"a": 3.66, "b": 7.0, "gamma": 90.0}}}, "values": {"mean_surface_energy_J_per_m2": 2.32, "work_function_eV": [3.35, 4.11], "mean_tensile_surface_stress_averaged_over_directions_N_per_m": 1.9, "outer_atoms_move_out_from_slab_middle_A": [{"Hf": -0.12}, {"Si": -0.04}]}, "ground_state": {"method": "r²SCAN", "program": "dft", "energy_above_hull_meV_per_atom": 0, "magnetic_order": "none"}, "notes_on_the_results": {"notes": ["Another cut of this face gives 2.32 J/m²."]}, "run_times": {"this_property": ["The learned potential PET-OMat, screening and relaxations of candidate slabs, 4 runs (at most 112 atoms): from 29 s (1 face) to 2.1 min (11 faces) on 16 vCPUs, summing to 4.1 min.", "r²SCAN relaxation in a fixed cell, 5 runs (cell with vacuum): from 2.4 min (20 atoms, 60 k-points, 4 steps) to 48 min (60 atoms, 20 k-points, 5 steps) on 16 vCPUs, summing to 75 min.", "r²SCAN single point, 10 runs: from 16 s (10 atoms, 1,200 k-points) to 11 min (60 atoms, 48 k-points, cell with vacuum) on 16 vCPUs (AMD EPYC), summing to 22 min.", "Together these used 27 vCPU-hours.", "These runs were for 5 cuts of its faces together."]}}